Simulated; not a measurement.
{"formula": "Ge4Te3Se", "space_group": "R3m", "property": "vacancy", "of": {"defect": "Ge vacancy", "site": ["Ge", "9b", 0.1575, 0.8425, 0.3335], "charge": 0}, "method": {"name": "r²SCAN+rVV10 supercell, relaxed in a fixed cell", "program": "dft", "known_error": "In 25 pure metals the vacancy's energy was 0.3 eV from the measured one on average and up to 1.1 eV off, and five vacancies other than O's in compounds with a gap were 0.2 to 1.1 eV too low; no alloy or metallic compound was checked, and of magnetic compounds only two oxides, whose O vacancies were 0.3 and 0.9 eV too high."}, "notes": ["It is in a supercell of 64 atoms that repeats every 11.9 Å.", "In the compound the chemical potential of Ge is at most its element's, and wherever it is lower, the vacancy costs less by as much.", "This functional tends to spread holes that may really be localised, with a distortion and a deep level, and no starting structure was made to localise a single one.", "Only the neutral defect was calculated, though in a crystal with a gap a charged one may cost less.", "An element's sites are numbered in the order in which the structure lists them.", "The values leave out spin–orbit coupling."], "caution": "Some of these results are doubtful; see the notes after them.", "values": {"formation_energy_with_its_atom_put_in_its_element_eV": 0.0, "the_same_with_no_atom_moved_eV": 0.32, "element_as": "Ge (space group Fd-3m)", "change_of_net_moment_muB": 0.0}, "structure": {"cell": {"a": 8.236, "c": 10.785}, "sites": [["Ge", "3a", 0, 0, 0], ["Ge", "9b", 0.1575, 0.8425, 0.3335], ["Te", "9b", 0.1664, 0.8336, 0.802], ["Se", "3a", 0, 0, 0.4559]], "relaxed_in": "r²SCAN+rVV10", "starting_structure": "an ordered model of a disordered alloy, made by putting other elements into a structure from the Materials Project or the Crystallography Open Database and relaxing it with the learned potential PET-OMat"}, "ground_state": {"method": "r²SCAN+rVV10", "program": "dft", "energy_above_hull_meV_per_atom": 47, "magnetic_order": "none"}, "notes_on_the_results": {"notes": ["Of the sites that DFT relaxed, the cheapest is Ge2.", "Relaxing moves the nearest atoms: 1 Se by 0.25 Å outwards; 2 Te by 0.04 Å inwards. The only distance that shortens by 0.4 Å or more, to under 3.6 Å, is Ge–Se, from 3.39 to 2.98 Å.", "The crystal's gap in r²SCAN+rVV10 is 0.33 eV, and the vacancy leaves 2.0 holes in the valence band or near it. Electrons or holes crowd the band of so small a cell, and an estimate of that, 0.29 eV, has been taken off the energy. Even so, the vacancy's energy can lie 0.5 eV from a lone one's.", "A learned potential (PET-OMat) gave DFT its first guesses, and found no other low minimum by pushing the atoms around this vacancy. Seven further starting structures for DFT had a new bond between two of the vacancy's anions. Those gave no clearly lower form. Also relaxed: Ge1, 0.29 eV higher (its largest move is Ge's 0.17 Å).", "The remaining notes are on the crystal's structure and ground state.", "In r²SCAN+rVV10, a gap as narrow as this crystal's is often half the real one, or less."]}, "run_times": {"this_property": ["The learned potential PET-OMat, relaxations of a supercell with a vacancy (63 atoms, 2 defect positions): 55 s on 16 vCPUs (AMD EPYC).", "r²SCAN+rVV10 relaxation in a fixed cell, 10 runs (2×2×2 k-mesh): from 55 s (63 atoms, 7 steps) to 2.4 min (63 atoms, 9 steps) on 16 vCPUs (AMD EPYC), summing to 13 min.", "r²SCAN+rVV10 single point, 22 runs: from 19 s (63 atoms, 2×2×2 k-mesh) to 2.9 min (64 atoms, 32 k-points) on 16 vCPUs (AMD EPYC), summing to 27 min.", "r²SCAN+rVV10 single point, 2 runs (8 atoms): 16 s (4×4×4 k-mesh) and 20 s (256 k-points) on 4 vCPUs.", "Together these used 11 vCPU-hours.", "Its runs, timed or not, include those on the perfect crystal, but not any shared ones behind its element's energy."]}}